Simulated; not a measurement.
{"formula": "BiVSbO6", "space_group": "C2/c", "property": "magnetic ground state among collinear orders", "method": {"name": "r²SCAN+U (U = 1 eV on V)", "program": "dft", "known_error": "On oxides and halides with a U in our tests, it told rightly whether a magnet has a net moment or is an antiferromagnet in 158 of 184, missed measured ordered moments by 0.3 μB on average, and gave an order to 10 of 11 that really have none. Its competing phases and elements may have used one too. Put on one zero, their energies agreed within 0.13 meV per atom in nine of ten, but about one magnetic run in fifty ended in another state."}, "notes": ["The moments are spins alone, and a site's is that within a sphere whose radius is about 0.4 of its atom's shortest bond.", "A label such as O3 counts that element's sites, in the structure's order.", "The values with spin–orbit coupling rest on a further run, with no atom moved and the spins started along c. All the others leave it out.", "A U can give moments to a compound with one d electron that really has none, as it does the metal SrVO₃, and VO₂, whose ions really pair.", "With a U, an order of the d orbitals can distort a crystal far more than it really does."], "caution": "Some of these results are doubtful; see the notes after them.", "values": {"magnetic_order": "ferromagnetic", "kind_of_order_is_decided_in_this_method": false, "net_moment_μB_per_formula_unit": 1.0, "magnetisation_T": 0.1, "site_moments_μB": {"V": 0.81, "O3": -0.03}, "with_spin_orbit": {"sizes_of_spin_moments_μB": {"V": 0.81}, "net_spin_moment_μB_per_formula_unit": 1.0}, "without_it_on_the_same_k_points": {"sizes_of_spin_moments_μB": {"V": 0.81}, "net_spin_moment_μB_per_formula_unit": 1.0}, "list_of_orders_from_another_structure_or_filling": [{"order": "spins opposed in 2/3 of the V–V pairs at 5.20 Å and 1/3 at 5.78 Å", "energy_meV_per_magnetic_atom": -0.3}, {"order": "spins opposed in 2/3 of the V–V pairs at 5.20 Å and half at 5.78 Å", "energy_meV_per_magnetic_atom": -0.1}, {"order": "parallel spins", "energy_meV_per_magnetic_atom": 0}, {"order": "spins opposed in 2/3 of the V–V pairs at 5.20 Å and 2/3 at 5.78 Å", "energy_meV_per_magnetic_atom": 0.1}]}, "structure": {"cell": {"a": 5.138, "b": 9.124, "c": 9.908, "beta": 91}, "sites": [["Bi", "4a", 0, 0, 0], ["V", "4e", 0, 0.3384, 0.25], ["Sb", "4e", 0, 0.664, 0.25], ["O", "8f", 0.1268, 0.496, 0.1409], ["O", "8f", 0.1817, 0.1845, 0.1403], ["O", "8f", 0.1931, 0.1852, 0.6437]], "relaxed_in": "r²SCAN+U (U = 1 eV on V)", "starting_structure": "a calculated one from the Alexandria database"}, "ground_state": {"method": "r²SCAN+U", "program": "dft", "energy_above_hull_meV_per_atom": 49}, "notes_on_the_results": {"notes": ["By their coarse meshes of k-points, the list's energies can be several meV off.", "The runs in the list of orders had another structure, spin state or filling of the orbitals than the ground state, so their energies don't measure the coupling of its spins.", "The lowest orders that were compared lie within 1 meV per magnetic atom of each other, so in this method the crystal would order only below about 10 K, if at all, unless other pairs of spins couple more strongly.", "The crystal's relaxation began in space group P-31c with 18 atoms in the primitive cell, and didn't keep that symmetry.", "The magnetic order is undecided, since the lowest states are too close to rank with confidence. One of them has opposed spins and no net moment, and the values are for another.", "This is the lowest state found from seven collinear starts. The list's distances and energies, per V, are from rougher runs with fewer k-points, on the structure to which parallel spins first relaxed. With the two compared states relaxed and with the full k-points, the best other state (spins opposed in none of the pairs at 5.20 Å and all at 5.78 Å) lies 0.1 meV per V higher. In the rougher runs, an opposed order at −0.3 meV per V has a gap in r²SCAN+U that is 0.22 eV wider than parallel spins'. The list leaves out further states, from +0.4 up.", "Parallel spins gain 21 meV per V by a distortion that changes the crystal's symmetry, to which an opposed order led, and the comparison allows for that.", "The electrons with a U may settle in several states, and this is the lowest that a search found in this cell. The orbitals with a U have less symmetry than the starting structure, and the atoms were free to follow."]}}